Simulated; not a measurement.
{"formula": "CaAsP2", "space_group": "P-1", "property": "electronic permittivity and Born charges", "method": {"name": "HSE06 perturbation theory, with the ions held, on the structure from r²SCAN", "program": "dft", "known_error": "In our tests of HSE06 on 19 crystals without moments, the electronic permittivity was typically 2% from the measured one, and at worst 35% too low."}, "notes": ["HSE06, or a U, can also open a gap in a crystal that is really a metal, and an insulator's response then doesn't apply to it.", "The structure's stability wasn't tested in HSE06."], "caution": "Some of these results are doubtful; see the notes after them.", "values": {"electronic_permittivity": null, "refractive_index": null, "principal_refractive_indices": null, "birefringence": null, "reflectance_below_the_gap": null, "electronic_polarisability_Å3_per_formula_unit": null, "electronic_permittivity_tensor": null, "born_charges_e": null}, "structure": {"cell": {"a": 5.667, "b": 5.746, "c": 5.797, "alpha": 69.44, "beta": 79.84, "gamma": 75.61}, "sites": [["Ca", "2i", 0.1826, 0.1389, 0.1477], ["As", "2i", 0.3597, 0.6883, 0.8885], ["P", "2i", 0.0972, 0.302, 0.5975], ["P", "2i", 0.4883, 0.3042, 0.513]], "relaxed_in": "r²SCAN", "starting_structure": "a calculated one, made by putting other elements into a structure from the Materials Project or the Crystallography Open Database and relaxing it with the learned potential PET-OMat"}, "ground_state": {"method": "r²SCAN", "program": "dft", "energy_above_hull_meV_per_atom": 9, "magnetic_order": "none"}, "notes_on_the_results": {"notes": ["The numbers that follow are only as calculated, and are too unsure to count as results. The response to a field didn't converge with the k-points of our usual mesh, and no finer one was run.", "Electronic permittivity ε∞, with the ions held: principal values of 9.21, 10.10 and 12.05, with a mean of 10.45. Well below the gap and above the vibrations, the mean gives a refractive index of 3.233, and the birefringence is 0.437.", "Born charges in e, as means over directions: Ca +2.43 (principal values +2.20, +2.40 and +2.68), As −1.25 (principal values −1.58, −1.43 and −0.74), P1 −1.35 (principal values −2.07, −1.21 and −0.78), P2 +0.18 (principal values −0.69, +0.06 and +1.15).", "The crystal has no gap in r²SCAN, and a separate run found one of 0.36 eV in HSE06.", "Where the gap without exact exchange is narrow or closed, as it is here, HSE06's electronic permittivity can be far off.", "The remaining notes are on the crystal's structure and ground state.", "The ground state's bands, in r²SCAN, touch or overlap only slightly, and that functional can close a real gap."]}, "run_times": {"this_property": ["HSE06 single point (8 atoms, 60 k-points): 14 s on 16 vCPUs (AMD EPYC).", "HSE06 DFPT permittivity and Born charges with their ground state (8 atoms, 60 k-points): 13 min on 16 vCPUs (AMD EPYC).", "Together these used 3.4 vCPU-hours."]}}